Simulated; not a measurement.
{"formula": "Pd4PtSb2", "space_group": "P4/mmm", "property": "orbital make-up of the electronic states", "method": {"name": "r²SCAN, with Löwdin's projections of the states", "program": "our DFT code", "known_error": "In our tests on 61 crystals, our DFT code and VASP agreed within 0.05 eV on a centre and 1 point on a share nine times in ten, but another choice of orbitals often changes a share by 10 to 60% of itself, and typically moves a centre by 0.1 eV, or by 0.3 for an early metal's d and 0.7 for a metal's p."}, "notes": ["Our DFT code projects the states on free atoms' orbitals, made orthogonal by Löwdin's method, and our own script averages over energy, so counts and shares are approximate.", "A shell's centre is the mean energy of the middle 80% of its filled states, over all its element's atoms, and its marks are the means around their 10% and 90% points. Its count includes its share of the bonds, so a formally empty shell has one too.", "Energies are from the Fermi level, and states are counted down to −12 eV, or −17 for Sb 5s and Sb 5p. A shell may have gaps between its marks, so its centre is a mean and needn't be a level. Weight in a distant band can pull a mark far out, and the centre too.", "Densities of states are of both spins, and are converged to about 5%, except beside narrow peaks and in dips. Those at the Fermi level are averaged over about 0.1 eV, so beside a steep edge they take in its tail.", "The rest of the states lies in shells that aren't named, such as most elements' outer s, or in no orbital, as between the atoms. Most metals' empty p shells aren't projected on, so their neighbours' counts and shares take in part of that weight.", "These states are calculated without spin–orbit coupling, which would split Pt 5d and Sb 5p."], "values": {"filled_shells": {"Pd 4d": {"electrons_per_atom": 9.4, "centre_eV": -3.33, "lower_mark_eV": -5.4, "upper_mark_eV": -1.7}, "Pt 5d": {"electrons_per_atom": 9.1, "centre_eV": -3.31, "lower_mark_eV": -5.6, "upper_mark_eV": -1.4}, "Sb 5s": {"electrons_per_atom": 1.6, "centre_eV": -10.43, "lower_mark_eV": -11.7, "upper_mark_eV": -3.1}, "Sb 5p": {"electrons_per_atom": 3.2, "centre_eV": -4.66, "lower_mark_eV": -6.7, "upper_mark_eV": -1.0}}, "states_at_the_fermi_level_per_eV_per_atom": 0.56, "mean_states_per_eV_per_atom_in_ranges_from_the_fermi_level": {"−1.5 to 0 eV": 0.45, "−0.3 to 0 eV": 0.48, "0 to 0.3 eV": 0.62, "0 to 1.5 eV": 0.44}, "shares_at_the_fermi_level_percent": {"Pd 4d": 40, "Sb 5p": 31, "Pt 5d": 12, "Sb 5s": 5, "the rest": 12}, "states_at_the_fermi_level_per_eV_per_atom_of_its_element": {"Pd 4d": 0.4, "Pt 5d": 0.47, "Sb 5s": 0.089, "Sb 5p": 0.61}}, "structure": {"cell": {"a": 4.025, "c": 7.591}, "sites": [["Pd", "4i", 0, 0.5, 0.2703], ["Pt", "1a", 0, 0, 0], ["Sb", "1b", 0, 0, 0.5], ["Sb", "1c", 0.5, 0.5, 0]], "relaxed_in": "r²SCAN", "starting_structure": "a calculated one from the Alexandria database"}, "ground_state": {"method": "r²SCAN", "program": "our DFT code", "energy_above_hull_meV_per_atom": 70, "magnetic_order": "none"}, "notes_on_the_results": {"notes": ["Within 1.5 eV of the Fermi level the density of states, per eV and atom and averaged over about 0.1 eV, is highest (1.01) at the lower end of that range. Within 1.5 eV of the Fermi level it is lowest (0.14) at −0.70 eV."]}, "run_times": {"this_property": ["Our DFT code, r²SCAN single point with density of states (7 atoms, 405 k-points, 2,304-point k-mesh for the density of states): 32 s on 4 vCPUs (AMD EPYC)."]}}